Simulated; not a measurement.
{"formula": "Li3Ba2TaN4", "space_group": "C2/c", "property": "Seebeck coefficient against doping and temperature", "of": {"carriers": "electrons"}, "method": {"name": "Boltzmann equation at a constant relaxation time, on r²SCAN's bands with spin–orbit coupling", "program": "The DFT code and BoltzTraP2 26.3.1", "known_error": "In our only tests with gaps over 1 eV in r²SCAN, on three oxides and TiCoSb, whose gaps reach 2.2 eV, it fell short of all 14 measured coefficients, typically by a third. Our checks add no k-points between the lines that a note describes, so a value can occasionally be off by several times what they show, above all where many bands cross near an edge, as in a supercell."}, "notes": ["Each mass is that of one parabolic band with as many electrons and the same conductivity or Seebeck coefficient.", "The values without an axis are for grains of all orientations side by side. In so low a symmetry the axes are the conductivity's principal ones, which are found anew at each doping and temperature.", "While one sign of carrier conducts, the coefficient depends on how the relaxation time changes with energy, and not on its length. The second set of values has scattering in proportion to the density of states, which in doped crystals missed measurements by more, nearly always falling short, and sometimes had the wrong sign.", "The highest power factor is sought among the dopings of 10¹⁷ to 10²¹ per cm³ that give the coefficient the carriers' own sign, and leave the Fermi level within 0.5 eV of the gap.", "Doping only moves the Fermi level in the static crystal's bands, which is crude at 10²¹ per cm³. Phonon drag and polarons are left out, and whether the crystal can be so doped or so heated isn't calculated.", "The remaining notes are on the crystal's structure and ground state.", "The gap in r²SCAN is typically 20 to 30% too narrow, by our tests."], "values": {"net_doping_per_cm3": [1e+18, 1e+19, 1e+20, 1e+21], "seebeck_coefficient_microvolt_per_K": {"300 K": [-633, -435, -243, -81], "600 K": [-717, -519, -322, -138], "900 K": [-760, -562, -364, -171]}, "seebeck_coefficient_with_scattering_by_density_of_states_microvolt_per_K": {"300 K": [-578, -380, -191, -63], "600 K": [-677, -479, -285, -116], "900 K": [-731, -532, -336, -152]}, "seebeck_coefficient_by_axis_microvolt_per_K": {"best conducting": {"300 K": [null, null, null, null], "600 K": [null, null, null, null], "900 K": [null, null, null, null]}, "second": {"300 K": [-622, -424, -230, -70], "600 K": [-704, -506, -309, -128], "900 K": [-751, -553, -355, -166]}, "third": {"300 K": [null, null, null, null], "600 K": [null, null, null, null], "900 K": [null, null, null, null]}}, "conductivity_over_relaxation_time_1e18_per_ohm_m_s": {"300 K": [null, null, null, null], "600 K": [null, null, null, null], "900 K": [null, null, null, 16]}, "conductivity_over_relaxation_time_by_axis_1e18_per_ohm_m_s": {"best conducting": {"300 K": [null, null, null, null], "600 K": [null, null, null, null], "900 K": [null, null, null, null]}, "second": {"300 K": [0.026, 0.26, 2.5, 18], "600 K": [0.02, 0.2, 1.9, 16], "900 K": [0.017, 0.17, 1.7, 15]}, "third": {"300 K": [null, null, null, null], "600 K": [null, null, null, null], "900 K": [null, null, null, null]}}, "fermi_level_above_the_conduction_band_bottom_eV": {"300 K": [-0.13, -0.07, 0.0, 0.1], "600 K": [-0.31, -0.19, -0.07, 0.08], "900 K": [-0.52, -0.34, -0.16, 0.05]}, "conductivity_mass_in_electron_masses": {"300 K": [null, null, null, null], "600 K": [null, null, null, null], "900 K": [null, null, null, 1.7]}, "seebeck_mass_in_electron_masses": {"300 K": [2.9, 3.0, 3.0, 2.8], "600 K": [2.8, 2.8, 2.8, 2.7], "900 K": [2.6, 2.6, 2.6, 2.5]}, "highest_power_factor_over_relaxation_time_1e10_W_per_m_K2_s": {"300 K": null, "600 K": null, "900 K": null}, "doping_at_that_power_factor_per_cm3": {"300 K": null, "600 K": null, "900 K": null}, "seebeck_coefficient_at_that_power_factor_microvolt_per_K": {"300 K": null, "600 K": null, "900 K": null}, "gap_of_these_bands_eV": 2.82}, "structure": {"cell": {"a": 11.253, "b": 5.655, "c": 11.063, "beta": 118.79}, "sites": [["Li", "4e", 0, 0.1142, 0.25], ["Li", "8f", 0.1788, 0.2103, 0.5451], ["Ba", "8f", 0.1514, 0.2794, 0.1107], ["Ta", "4e", 0, 0.6345, 0.25], ["N", "8f", 0.078, 0.1631, 0.6629], ["N", "8f", 0.1373, 0.4276, 0.387]], "relaxed_in": "r²SCAN", "starting_structure": "a calculated one from the Materials Project"}, "ground_state": {"method": "r²SCAN", "program": "dft", "energy_above_hull_meV_per_atom": 0, "magnetic_order": "none"}, "notes_on_the_results": {"notes": ["The bands have a gap of 2.82 eV, against a gap of 2.83 eV without spin–orbit coupling.", "Within 0.3 eV of their bottom, the conduction bands have minima at a point near k = (0.18, 0.26, 0.12) (4 valleys). Here k is in the reciprocal axes of the conventional cell. Valleys with a barrier of under 15 meV between them count as one. Where two bands cross, the interpolation can make the crossing look like a valley.", "The sums count the calculated bands' states within 1.2 eV of the band edges, with BoltzTraP2's limit on the Fermi function's argument (fd._FD_XMAX) set to 60. For the second set, our script finds the mean squared velocity at each energy in bins of 0.005 meV, on up to eight randomly shifted k-meshes.", "BoltzTraP2 interpolated the bands from 2,546 k-points that symmetry leaves distinct, and misses further points near the edges by about 1 meV. The crystal's lattice planes lie up to 9.7 Å apart, so each k-point near a band edge was put on a line of 16 across the zone, at right angles to those planes. As a check, the sums were repeated with lines of half as many, and with a Fourier series that is smoother from one line to the next, each time with other random shifts. That changes the given tables of Seebeck coefficients and conductivities by 5% or less, with a coefficient's size taken as at least 86 μV/K and at most 500. Any that it changes by over 5%, or doesn't give, is null, as is an axis's coefficient wherever its conductivity is. So is any mass or power factor that rests on one, or itself changes by over 10%, or whose best doping isn't settled."]}, "run_times": {"this_property": ["r²SCAN+SOC single point with band energies, 12 runs (20 atoms, 30 k-points): from 19 s (bands at 41 k-points) to 6.9 min (bands at 226 k-points) on 16 vCPUs, summing to 36 min.", "r²SCAN+SOC single point with band energies (20 atoms, 30 k-points, bands at 33 k-points): 3 s on one H100 GPU.", "BoltzTraP2, band interpolation and Boltzmann transport, 3 runs (20 atoms, 15 bands): from 22 s (1,282 irreducible k-points) to 39 s (2,546 irreducible k-points) on 4 vCPUs, summing to 94 s.", "BoltzTraP2, band interpolation and search for valleys (20 atoms, 15 bands, 287 irreducible k-points): 3 s on 4 vCPUs (Intel Xeon).", "Together these used 9.6 vCPU-hours and 3 s of an H100."]}}